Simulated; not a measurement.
{"formula": "Y3ReO7", "space_group": "C222_1", "property": "surface energy and band edges", "of": {"face": "(1 1 0)", "terminations": ["O, with 2 O at 0.25 Å beneath it as cut", "O, with 2 O at 1.38 Å beneath it as cut"]}, "method": {"name": "r²SCAN on a slab", "program": "dft"}, "notes": ["The cut parts a slightly buckled plane of atoms, and a face that ends in the whole plane can have very different values.", "The cut breaks 16.8 Y–O (2.21 to 3.05 Å) and 2.1 Re–O (2.00 Å) bonds per nm², for the two new faces together.", "The slab's two sides differ, so its energy and stress are their means, and any pair of numbers is in the order of the terminations.", "The slab is bare and stoichiometric. A learned potential (PET-OMat) chose its cut.", "The values leave out spin–orbit coupling.", "The remaining notes are on the crystal's structure and ground state.", "The magnetic orders were compared without spin–orbit coupling, which is strong on Re, and can change which is lowest.", "r²SCAN can choose the wrong magnetic order, or give one to a crystal that really has none."], "caution": "Some of these results are doubtful; see the notes after them.", "values": {"mean_surface_energy_J_per_m2": null, "ionisation_energy_eV": null, "electron_affinity_eV": null}, "structure": {"cell": {"a": 7.478, "b": 10.467, "c": 7.395}, "sites": [["Y", "4a", 0.0379, 0, 0], ["Y", "8c", 0.2321, 0.2676, 0.7569], ["Re", "4a", 0.502, 0, 0], ["O", "4b", 0, 0.13, 0.25], ["O", "4b", 0, 0.5727, 0.25], ["O", "4b", 0, 0.8631, 0.25], ["O", "8c", 0.1748, 0.3705, 0.038], ["O", "8c", 0.2029, 0.378, 0.4762]], "relaxed_in": "r²SCAN", "starting_structure": "a calculated one from the Materials Cloud three-dimensional crystals database, as copied in the data set Massive Atomic Diversity", "slab": {"atoms": 66, "thickness_A": 18.3, "surface_cell": {"a": 6.43, "b": 7.4, "gamma": 90.0}}}, "ground_state": {"method": "r²SCAN", "program": "dft", "energy_above_hull_meV_per_atom": 24, "magnetic_order": "antiferromagnetic"}, "notes_on_the_results": {"notes": ["As cut, the slab has an electric field inside, from a polar cut or from charge that passes between its sides, and it wasn't relaxed. Another termination of this face needn't have one. Such a field tilts a slab's levels, and makes its energy depend on its thickness. So its figures are unreliable, and none is given as a value.", "The remaining notes are on the crystal's structure and ground state.", "Without a U, the gap in r²SCAN of a compound with moments on an open d shell can be several times too narrow."], "on_the_method": {"known_error": "None applies, since it gives no value."}}, "run_times": {"this_property": ["The learned potential PET-OMat, first guess at the structure, which DFT may not use (22 atoms): 10 s on 4 vCPUs (AMD EPYC).", "The learned potential PET-OMat, screening and relaxations of candidate slabs, 5 runs: from 83 s (at most 96 atoms, 1 face) to 13 min (at most 96 atoms, 13 faces) on 16 vCPUs (AMD EPYC), summing to 22 min.", "r²SCAN relaxation in a fixed cell, 4 runs (spin-polarised, cell with vacuum): from 2.4 min (44 atoms, 16 k-points, 8 steps) to 3.8 min (132 atoms, 6 k-points, 7 steps) on 16 vCPUs (AMD EPYC), summing to 13 min.", "r²SCAN single point, 22 runs (spin-polarised): from 24 s (22 atoms, 5×5×5 k-mesh) to 15 min (132 atoms, 15 k-points, cell with vacuum) on 16 vCPUs (AMD EPYC), summing to 86 min.", "r²SCAN single point, 3 runs (spin-polarised, cell with vacuum): from 9.9 min (110 atoms, 54 k-points) to 20 min (132 atoms, 45 k-points) on 32 vCPUs (AMD EPYC), summing to 46 min.", "r²SCAN single point with band energies, 3 runs (spin-polarised): from 14 s (22 atoms, 64 k-points, bands at 1 k-point) to 7.5 min (132 atoms, 12 k-points, bands at 14 k-points, cell with vacuum) on 16 vCPUs (AMD EPYC), summing to 11 min.", "r²SCAN single point with band energies (22 atoms, 36 k-points, bands at 1 k-point, spin-polarised): 36 s on 4 vCPUs (AMD EPYC).", "HSE06 single point with band energies (22 atoms, 36 k-points, bands at 2 k-points, spin-polarised): 77 s on 16 vCPUs (AMD EPYC).", "HSE06 single point, 2 runs (spin-polarised, cell with vacuum): 3.9 min (44 atoms, 9 k-points) and 16 min (88 atoms, 6 k-points) on 16 vCPUs (AMD EPYC).", "Together these used 65 vCPU-hours.", "These runs were for 6 cuts of its faces together."]}}